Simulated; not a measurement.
{"material": "amorphous La₄₃Al₂₂Hf₁₈Zr₁₇ oxynitride with 46% N", "family": "amorphous high-κ oxides", "design": {"base": "La", "second": "Zr", "second_percent": 17, "third": "Hf", "third_percent": 18, "fourth": "Al", "fourth_percent": 22, "nitrogen": 46}, "nominal_atomic_percent": {"Al": 9.31, "Hf": 7.62, "La": 18.21, "N": 26.52, "O": 31.14, "Zr": 7.2}, "method": "One cell of this glass, which learned potentials quenched from the melt and DFT then relaxed. One cell's values scatter about the glass's. Springs kept the hot anions from pairing. So fast a quench leaves more disorder than a real glass has, and the composition may really crystallise or unmix. VASP then calculated the cells in r²SCAN+rVV10 at one k-point, without spin. A learned potential proposes how the ions follow a strain or a field, and directions in which it slides are pinned. That can leave one cell's modulus a fifth too high. The moduli are Voigt's averages, an upper bound. Neighbours are counted within 1.32 times the cation's usual distance to its three nearest anions, and their means are over the cations. The mean bond length averages each kind of bond's median. The formation energy is from the elements' crystals and molecules, with no correction. The electrons' responses are plain r²SCAN's. The spectrum is of independent electrons on a finer mesh, with the empty bands raised by HSE06's shift. Tauc's line is fitted where α is 30,000 to 200,000 per cm, and no gap is given where it ends well below the cells' lowest transitions. The index is at 633 nm, from ε∞ in a finite field, with that spectrum's dispersion.", "check_against_measurements": {"summary": "Against measurements on dense films and bulk glasses of oxides and oxynitrides, this method's mean error, and its root-mean-square error in a change, were: density 1% low and 5% (45 cases); Young's modulus 18% low and 21% (29 cases); index 1% high and 3% (34 cases); dielectric constant κ 3% low and 37% (76 cases); Tauc gap 13% low and 23% (31 cases, and 1 with no value). Over amorphous materials of all sorts, they were 1% high and 2% for 50 bond lengths, and 1% high and 13% for 53 coordination numbers. No formation energy or thermal conductivity was compared.", "properties": {"density": {"bar": "met", "least_change_taken_as_resolved": "12%"}, "Young's modulus": {"bar": "missed, with an error in a change of 21% (23% among films), against a bar of 11% and 64% for predicting no change", "least_change_taken_as_resolved": "26%"}, "refractive index": {"bar": "missed, with an error in a change of 4.1% among films, against a bar of 3.5% and 19% for predicting no change", "least_change_taken_as_resolved": "7%"}, "dielectric constant κ": {"bar": "missed, with an error in a change of 37% (45% among films), against a bar of 15% and 90% for predicting no change", "least_change_taken_as_resolved": "57%"}, "Tauc gap": {"bar": "missed, with an error in a change of 23%, against a bar of 9% and 39% for predicting no change", "least_change_taken_as_resolved": "26%"}, "mean bond length": {"bar": "missed, with an error in a change of 2.7% among films, against a bar of 2% and 22% for predicting no change", "least_change_taken_as_resolved": "4%"}, "mean coordination number": {"bar": "missed, with an error in a change of 13% (15% among films), against a bar of 10% and 69% for predicting no change", "least_change_taken_as_resolved": "17%"}}}, "known_limit": "In the comparison with measurements, five of nine films with much La or Zr had a calculated κ of 1.6 to 1.8 times the measured one, though two of LaLuO₃ had a third too little. So a rise in κ that comes from adding either may not be real.", "atoms_in_the_cell": {"Al": 9, "Hf": 8, "La": 18, "N": 27, "O": 30, "Zr": 7}, "density_g_per_cm3": 6.065, "youngs_modulus_gpa": 98.796, "mean_coordination": 5.286, "mean_bond_length_angstrom": 2.265, "formation_energy_ev_per_atom": -2.575, "bulk_modulus_gpa": 98.048, "shear_modulus_gpa": 37.084, "failures": [], "structure_from_the_learned_potential": {"cubic_cell_side_angstrom": 11.596, "positions_angstrom": {"Al": [[10.915, 3.902, 10.562], [4.273, 10.472, 0.309], [7.856, 11.556, 2.749], [7.869, 0.304, 7.927], [3.077, 6.12, 1.708], [7.166, 9.22, 0.688], [10.809, 7.447, 6.609], [6.954, 6.339, 10.497], [2.431, 10.595, 9.569]], "Hf": [[10.462, 10.621, 10.733], [7.734, 6.303, 6.075], [0.223, 5.806, 0.915], [9.742, 7.427, 3.566], [1.035, 1.918, 5.435], [1.323, 1.158, 11.074], [1.657, 9.019, 0.453], [6.013, 2.216, 2.361]], "La": [[2.02, 4.097, 8.074], [7.149, 0.675, 11.059], [4.284, 0.531, 4.702], [1.817, 6.188, 4.747], [0.106, 10.93, 3.07], [6.192, 6.005, 2.369], [10.103, 2.201, 2.062], [4.255, 7.142, 7.296], [6.984, 9.384, 4.755], [7.696, 8.736, 8.457], [3.326, 8.875, 3.543], [7.201, 3.581, 8.265], [1.735, 10.097, 6.646], [10.652, 1.657, 8.303], [4.665, 3.975, 5.143], [2.184, 3.004, 2.34], [7.929, 2.112, 5.031], [4.24, 7.448, 10.85]], "N": [[7.845, 6.981, 4.123], [8.024, 1.363, 1.575], [8.845, 9.64, 11.475], [11.188, 5.778, 10.509], [2.844, 1.958, 6.464], [11.35, 0.327, 0.56], [4.346, 5.31, 0.679], [4.144, 2.401, 3.323], [7.033, 7.336, 0.474], [3.947, 6.503, 3.324], [11.371, 8.778, 10.764], [8.959, 4.647, 6.719], [0.129, 6.316, 7.804], [3.644, 8.97, 1.084], [5.955, 10.303, 11.373], [10.281, 6.9, 1.645], [2.633, 8.131, 5.87], [9.49, 3.685, 9.428], [10.888, 6.484, 4.958], [11.369, 0.395, 6.141], [1.871, 6.964, 0.307], [5.518, 2.195, 0.362], [2.427, 8.783, 9.514], [6.452, 0.656, 3.736], [9.079, 7.326, 7.298], [2.729, 11.223, 11.278], [8.091, 10.569, 6.724]], "O": [[0.539, 2.748, 9.865], [6.38, 0.91, 8.694], [11.232, 3.774, 0.736], [2.807, 5.998, 9.224], [9.091, 11.518, 9.286], [0.754, 11.505, 9.454], [8.52, 1.782, 7.259], [1.089, 9.069, 2.337], [6.134, 5.154, 6.648], [2.093, 10.963, 4.455], [5.672, 2.131, 6.356], [1.611, 5.273, 2.343], [6.462, 7.926, 6.59], [7.461, 9.857, 2.359], [11.158, 9.178, 6.629], [5.984, 7.289, 9.288], [4.889, 9.901, 4.793], [0.632, 1.576, 3.382], [1.05, 3.88, 4.685], [6.338, 4.693, 10.235], [3.409, 11.282, 8.256], [10.014, 9.314, 4.118], [2.584, 2.655, 0.081], [8.597, 6.723, 9.889], [4.099, 3.019, 9.032], [0.055, 3.16, 6.842], [9.75, 3.324, 4.115], [9.271, 0.206, 3.909], [3.181, 5.228, 6.419], [6.62, 3.812, 3.46]], "Zr": [[4.525, 3.641, 11.087], [9.932, 10.61, 5.758], [9.614, 7.708, 11.447], [10.613, 4.44, 5.491], [9.861, 5.645, 8.572], [4.368, 1.445, 7.864], [1.096, 7.121, 9.585]]}}, "structure_relaxed_by_dft": {"cubic_cell_side_angstrom": 11.577, "positions_angstrom": {"Al": [[10.913, 3.883, 10.538], [4.277, 10.447, 0.301], [7.842, 11.541, 2.734], [7.862, 0.304, 7.912], [3.036, 6.135, 1.729], [7.151, 9.192, 0.674], [10.801, 7.436, 6.602], [6.92, 6.339, 10.465], [2.449, 10.579, 9.558]], "Hf": [[10.434, 10.583, 10.701], [7.73, 6.297, 6.066], [0.224, 5.803, 0.904], [9.722, 7.414, 3.54], [1.064, 1.923, 5.406], [1.313, 1.144, 11.047], [1.651, 9.036, 0.426], [5.972, 2.202, 2.355]], "La": [[2.017, 4.098, 8.059], [7.148, 0.675, 11.043], [4.288, 0.521, 4.737], [1.804, 6.214, 4.771], [0.099, 10.937, 3.089], [6.156, 6.001, 2.378], [10.079, 2.219, 2.04], [4.253, 7.177, 7.267], [6.968, 9.386, 4.731], [7.692, 8.736, 8.457], [3.295, 8.895, 3.529], [7.214, 3.567, 8.29], [1.713, 10.111, 6.658], [10.662, 1.636, 8.278], [4.636, 3.957, 5.166], [2.186, 3.064, 2.313], [7.918, 2.115, 5.021], [4.22, 7.39, 10.857]], "N": [[7.821, 6.977, 4.114], [8.006, 1.38, 1.585], [8.818, 9.594, 11.424], [11.147, 5.771, 10.485], [2.853, 1.962, 6.47], [11.318, 0.306, 0.548], [4.279, 5.227, 0.752], [4.113, 2.362, 3.32], [6.98, 7.309, 0.474], [3.92, 6.517, 3.342], [11.355, 8.747, 10.726], [8.97, 4.636, 6.719], [0.158, 6.275, 7.766], [3.648, 8.944, 1.087], [5.959, 10.289, 11.341], [10.245, 6.873, 1.622], [2.589, 8.148, 5.881], [9.468, 3.639, 9.431], [10.851, 6.481, 4.945], [11.357, 0.396, 6.084], [1.867, 6.966, 0.31], [5.533, 2.193, 0.338], [2.439, 8.766, 9.5], [6.444, 0.645, 3.737], [9.082, 7.309, 7.311], [2.708, 11.174, 11.279], [8.059, 10.552, 6.691]], "O": [[0.563, 2.745, 9.826], [6.39, 0.938, 8.684], [11.288, 3.748, 0.719], [2.803, 5.971, 9.251], [9.082, 11.47, 9.249], [0.76, 11.472, 9.424], [8.53, 1.767, 7.241], [1.088, 9.087, 2.313], [6.158, 5.118, 6.626], [2.1, 10.971, 4.441], [5.675, 2.131, 6.35], [1.57, 5.32, 2.375], [6.47, 7.907, 6.572], [7.459, 9.843, 2.336], [11.128, 9.168, 6.647], [5.961, 7.324, 9.269], [4.866, 9.868, 4.813], [0.65, 1.606, 3.353], [1.098, 3.894, 4.699], [6.264, 4.72, 10.207], [3.434, 11.255, 8.25], [9.986, 9.283, 4.123], [2.599, 2.604, 0.075], [8.556, 6.67, 9.862], [4.057, 3.008, 9.02], [0.07, 3.129, 6.818], [9.744, 3.331, 4.093], [9.252, 0.2, 3.888], [3.195, 5.262, 6.432], [6.585, 3.788, 3.454]], "Zr": [[4.494, 3.624, 11.067], [9.908, 10.593, 5.755], [9.594, 7.661, 11.403], [10.612, 4.427, 5.477], [9.861, 5.623, 8.551], [4.38, 1.443, 7.874], [1.112, 7.111, 9.561]]}}, "run_times": ["melt and quench on the learned potential PET-MAD-S 1.6 (with VASP's single points, to correct its pressure), 6 runs (97 to 102 atoms): 5,162 to 5,473 s each on 4 vCPUs (AMD EPYC).", "r²SCAN+rVV10 relaxation in VASP, 6 runs (97 to 102 atoms): 451 to 1,592 s each on 16 vCPUs (AMD EPYC, Intel Xeon).", "r²SCAN response to a field in VASP, 4 runs (97 to 102 atoms): 3,948 to 6,723 s each on 16 vCPUs (AMD EPYC).", "r²SCAN+rVV10 force constants in VASP, 4 runs (97 to 102 atoms): 759 to 1,194 s each on 16 vCPUs (AMD EPYC).", "r²SCAN+rVV10 elastic constants in VASP, 6 runs (97 to 102 atoms): 1,117 to 2,439 s each on 16 vCPUs (AMD EPYC, Intel Xeon).", "HSE06 levels in VASP, 4 runs (97 to 102 atoms): 448 to 521 s each on 16 vCPUs (AMD EPYC).", "r²SCAN optical spectrum in VASP, 4 runs (97 to 102 atoms): 1,169 to 1,611 s each on 16 vCPUs (AMD EPYC)."]}